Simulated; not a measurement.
{"material": "amorphous SiO₂/largely crystalline HfO₂ with an oxide layer of 75% Dy and 25% Gd", "family": "dipole layers between amorphous silica and largely crystalline hafnia", "design": {"dopant": "Gd", "codopant": "Dy", "share": 75}, "added_cations_1e14_per_cm2": {"Dy": 5.44, "Gd": 1.81}, "method": "Learned potentials made this structure. NEP89 quenched the two films, and PET-MAD relaxed them, and then, with every mass set to 25 u, melted the middle of the stack at 5000 K, held it at 3200 K for 4.5 ps, cooled it to 1400 K in 9 ps and then to 100 K, and relaxed it. r²SCAN in VASP at 420 eV (PAW, Γ point, dipole correction) then relaxed it for up to 12 steps, towards 0.12 eV/Å. Atoms tagged 0 stayed where the potentials put them, and those tagged 2 moved as one body. A threshold shift is the vacuum step of a blank, which is the same stack with a layer of HfO₂, less this stack's. The learned potential is poor for open 4f shells, so it melted Y in place of Dy, and only the DFT relaxation tells the two apart. There Dy is trivalent, with its 4f electrons held in the core, so their levels are left out of the gap. The learned potential is poor for open 4f shells, so it melted Y in place of Gd, and only the DFT relaxation tells the two apart. There Gd is trivalent, with its 4f electrons held in the core, so their levels are left out of the gap. Our DFT code has no PAW file of Eu, Gd or Yb with 4f in the core, so VASP calculated these cells. The undoped ones are our DFT code's.", "check_against_measurements": "This method missed its check: for six elements, differences between mean shifts were 0.32 V off, where 0.25 was allowed and predicting no change gives 0.44. That supports a large change's direction, and not its size. The other quantities are unchecked. Measured with Dy alone, in other stacks: about −0.25 V from a 1 nm cap, of which an unknown share reached the interface (Van Elshocht et al., Journal of Vacuum Science and Technology B 27, 209, 2009). Measured with Gd alone, in other stacks: about −0.35 V from a cap of unknown dose, though +0.11 V without the gate's silicon overlayer (Caraveo-Frescas et al., Applied Physics Letters, 2012).", "limits": "There is no silicon channel, gate metal or fixed charge, and the layer was put at the interface by hand. The potentials have no explicit long-range electrostatics. PET-MAD's energies favour large dipoles more than r²SCAN's do, so it probably exaggerates differences between layers. The slab's free faces can set its gap. The melt's height is fixed by an assumed volume for each oxide, which the added thickness mostly repeats.", "note": "This is one small glass. Its step scatters from glass to glass by 0.6 to 1.2 V, depending on the layer, so only the mean of many is a prediction. A state's shares are of its weight inside VASP's PAW spheres, and another division would give other shares.", "caution": "Some of these results are doubtful; see the notes after them.", "zero_of_the_shifts": "The blank only adds HfO₂ to HfO₂, which should shift nothing, yet its vacuum step lies 0.26 ± 0.05 V from that of the stack with no layer, for an unknown cause. So the zero of these shifts is unsure by about that much, and those from the blank were mostly more negative than the measured ones.", "threshold_shift_of_all_cells_V": {"mean": -0.451, "standard_error": 0.075, "cells": 128, "mean_from_the_stack_with_no_layer": -0.186}, "r2SCAN": {"vacuum_step_hafnia_less_silica_eV": -1.485, "slab_gap_eV": 3.83, "highest_filled_state_shares": {"O": 0.96, "Si": 0.0, "Hf": 0.0, "Gd": 0.0, "Dy": 0.04}, "lowest_empty_state_shares": {"O": 0.14, "Si": 0.0, "Hf": 0.85, "Gd": 0.0, "Dy": 0.0}, "threshold_shift_V": 0.218, "largest_force_left_eV_per_angstrom": 0.117, "dopants": {"Dy": {"effective_coordination_number": 5.13, "oxygen_bond_angstrom": 2.242, "share_of_its_oxygens_on_Si": 0.62, "share_of_its_oxygens_on_Hf": 0.38}, "Gd": {"effective_coordination_number": 5.76, "oxygen_bond_angstrom": 2.345, "share_of_its_oxygens_on_Si": 0.42, "share_of_its_oxygens_on_Hf": 0.58}}, "Si_O_Si_bridges": 38, "oxygens_on_one_Si": 20, "O_O_bonds": 0}, "structure_from_the_learned_potentials": {"cell_angstrom": [10.5, 10.5, 29.0], "elements": "O O Si O O O O O O Si Si O Si Si Si O O O Si O O O Si O O O Si Si O O Si O O O Si O Si O O Si O O O O O Si O Si O Si Si O O Si Si Si O O O O O Si O O O O Si Si O O O O Hf O O Hf Hf O O Hf O O O Hf O O O O O O O O O Hf O O O Hf Hf O O Hf O Hf O O Hf O Hf O Hf O O O Hf O Hf Hf O O O O O Hf Hf O Hf Hf Hf Hf O O O O O O Hf O O O O Hf O O O O O Gd O Dy O Dy Dy Dy O Gd Dy Dy O O O O O O", "tags": "01111011100000101111101111100001011011100010001001100011011011101101010121122121111122211211222211222111122221212111122222112112111111221122222211111111111111111111", "positions_angstrom": [[4.499, 5.243, 7.89], [1.895, 2.486, 9.682], [4.486, 5.264, 12.138], [5.233, 7.279, 19.277], [1.774, 0.182, 11.106], [5.368, 9.921, 7.72], [4.725, 4.65, 10.645], [9.251, 2.989, 12.092], [8.398, 7.409, 10.477], [0.792, 3.009, 8.541], [7.914, 2.068, 6.266], [8.447, 5.785, 8.4], [2.76, 0.124, 5.526], [0.438, 2.083, 5.756], [7.721, 6.131, 9.799], [2.792, 8.955, 5.112], [7.752, 10.433, 14.961], [7.957, 10.03, 9.895], [8.71, 5.585, 15.698], [6.16, 6.412, 9.531], [10.317, 9.188, 10.623], [0.823, 3.657, 5.371], [3.985, 10.052, 10.91], [8.303, 9.388, 12.322], [3.629, 9.11, 12.172], [8.085, 4.82, 10.774], [2.271, 1.74, 11.114], [3.788, 9.513, 7.913], [1.086, 4.467, 7.822], [6.609, 2.054, 5.261], [2.963, 7.455, 5.943], [3.393, 6.662, 9.87], [4.731, 3.863, 5.636], [6.113, 1.333, 9.642], [4.643, 5.784, 9.423], [4.02, 1.155, 5.107], [3.014, 7.092, 15.627], [1.282, 8.194, 12.382], [5.571, 9.678, 10.86], [8.201, 5.135, 6.942], [9.337, 1.757, 5.513], [6.716, 5.608, 6.374], [0.191, 5.044, 11.107], [8.079, 3.522, 6.97], [2.84, 0.066, 7.145], [6.01, 0.874, 8.136], [2.924, 5.271, 12.579], [5.057, 2.26, 5.794], [9.622, 5.495, 6.172], [9.583, 3.942, 10.811], [6.744, 0.258, 10.681], [3.342, 8.028, 7.42], [1.396, 0.926, 5.066], [5.08, 5.308, 6.361], [0.763, 9.635, 11.928], [6.285, 9.729, 14.942], [7.493, 1.018, 7.457], [1.993, 2.611, 12.417], [3.906, 1.21, 11.268], [1.676, 6.366, 5.96], [5.436, 4.313, 13.096], [4.575, 8.164, 13.08], [9.903, 3.156, 9.412], [4.261, 6.503, 5.563], [3.42, 9.634, 9.471], [9.585, 5.246, 14.357], [0.707, 5.04, 6.31], [8.737, 8.951, 10.864], [0.707, 1.94, 7.338], [5.073, 6.786, 12.362], [5.08, 1.998, 7.406], [5.849, 9.022, 13.567], [9.035, 4.692, 22.395], [5.581, 9.968, 20.319], [7.65, 2.432, 18.664], [3.783, 2.105, 23.501], [7.283, 2.106, 23.503], [2.028, 4.803, 20.252], [5.532, 6.054, 23.876], [3.656, 1.621, 16.374], [3.217, 1.983, 18.45], [7.279, 8.689, 18.737], [9.158, 4.981, 20.243], [8.967, 8.695, 17.656], [0.279, 8.828, 22.119], [9.036, 3.25, 23.925], [3.783, 8.828, 22.116], [3.64, 9.556, 18.649], [7.211, 4.956, 18.414], [3.787, 6.106, 21.917], [0.215, 2.448, 18.924], [2.007, 3.002, 16.393], [7.277, 8.826, 22.118], [9.028, 9.94, 22.402], [7.281, 6.108, 21.917], [9.028, 0.806, 23.875], [2.636, 10.472, 16.368], [2.112, 8.909, 17.518], [5.531, 9.944, 22.406], [7.288, 3.577, 22.109], [2.032, 3.247, 23.919], [0.212, 0.577, 19.653], [3.814, 4.669, 18.295], [5.729, 3.613, 18.826], [5.543, 2.021, 19.99], [0.283, 6.108, 21.916], [5.536, 4.694, 22.394], [5.532, 0.809, 23.882], [0.28, 7.351, 23.506], [9.455, 7.479, 19.224], [3.782, 7.352, 23.505], [5.291, 0.594, 15.121], [9.027, 8.496, 23.93], [5.438, 2.973, 16.86], [9.056, 3.91, 18.509], [2.062, 7.299, 19.225], [0.412, 6.248, 19.79], [0.281, 2.104, 23.499], [2.031, 6.052, 23.872], [3.785, 3.576, 22.107], [2.031, 0.805, 23.872], [0.279, 0.857, 21.916], [8.461, 0.206, 17.694], [7.16, 0.52, 19.478], [7.278, 7.352, 23.506], [1.558, 7.651, 16.047], [1.945, 3.635, 18.274], [2.031, 9.939, 22.4], [5.364, 8.802, 17.926], [3.72, 6.108, 19.753], [5.415, 4.921, 20.339], [8.984, 10.344, 20.289], [8.903, 4.164, 16.566], [1.998, 0.03, 20.298], [3.789, 0.857, 21.918], [2.031, 8.495, 23.928], [3.971, 0.665, 19.822], [6.912, 1.18, 11.988], [7.279, 0.858, 21.919], [0.283, 3.577, 22.105], [5.528, 8.498, 23.934], [2.035, 4.691, 22.394], [9.032, 6.054, 23.874], [5.534, 3.252, 23.92], [3.15, 5.493, 15.387], [0.4, 4.994, 18.199], [3.857, 7.613, 16.953], [7.238, 1.606, 16.395], [8.912, 7.004, 16.496], [5.276, 1.972, 13.192], [5.756, 0.4, 17.867], [7.884, 4.402, 13.203], [8.753, 0.833, 13.171], [7.319, 6.64, 19.789], [7.2, 2.617, 14.302], [1.935, 3.904, 14.14], [5.187, 4.606, 15.415], [1.675, 6.558, 11.15], [3.679, 7.801, 14.352], [7.148, 5.491, 15.127], [0.321, 9.606, 18.168], [0.199, 0.085, 13.08], [6.25, 8.674, 16.145], [3.839, 2.822, 14.668]]}, "structure_after_r2SCAN": {"cell_angstrom": [10.5, 10.5, 29.0], "elements": "O O Si O O O O O O Si Si O Si Si Si O O O Si O O O Si O O O Si Si O O Si O O O Si O Si O O Si O O O O O Si O Si O Si Si O O Si Si Si O O O O O Si O O O O Si Si O O O O Hf O O Hf Hf O O Hf O O O Hf O O O O O O O O O Hf O O O Hf Hf O O Hf O Hf O O Hf O Hf O Hf O O O Hf O Hf Hf O O O O O Hf Hf O Hf Hf Hf Hf O O O O O O Hf O O O O Hf O O O O O Gd O Dy O Dy Dy Dy O Gd Dy Dy O O O O O O", "tags": "01111011100000101111101111100001011011100010001001100011011011101101010121122121111122211211222211222111122221212111122222112112111111221122222211111111111111111111", "positions_angstrom": [[4.499, 5.243, 7.89], [1.894, 2.454, 9.676], [4.424, 5.196, 12.148], [5.068, 7.113, 19.295], [1.752, 0.143, 11.144], [5.368, 9.921, 7.72], [4.681, 4.606, 10.648], [9.177, 2.946, 12.117], [8.381, 7.399, 10.466], [0.792, 3.009, 8.541], [7.914, 2.068, 6.266], [8.447, 5.785, 8.4], [2.76, 0.124, 5.526], [0.438, 2.083, 5.756], [7.711, 6.109, 9.801], [2.792, 8.955, 5.112], [7.637, 10.363, 14.982], [7.894, 10.025, 9.923], [8.6, 5.423, 15.775], [6.142, 6.369, 9.565], [10.252, 9.233, 10.645], [0.823, 3.657, 5.371], [3.929, 9.992, 10.921], [8.232, 9.344, 12.339], [3.572, 8.983, 12.133], [8.071, 4.806, 10.787], [2.248, 1.704, 11.11], [3.788, 9.513, 7.913], [1.086, 4.467, 7.822], [6.609, 2.054, 5.261], [2.963, 7.455, 5.943], [3.381, 6.638, 9.901], [4.731, 3.863, 5.636], [6.07, 1.33, 9.647], [4.623, 5.753, 9.433], [4.02, 1.155, 5.107], [2.953, 7.0, 15.638], [1.189, 8.159, 12.392], [5.523, 9.658, 10.879], [8.201, 5.135, 6.942], [9.337, 1.757, 5.513], [6.716, 5.608, 6.374], [0.172, 5.004, 11.192], [8.079, 3.522, 6.97], [2.84, 0.066, 7.145], [6.01, 0.874, 8.136], [2.859, 5.247, 12.583], [5.057, 2.26, 5.794], [9.622, 5.495, 6.172], [9.556, 3.914, 10.852], [6.678, 0.257, 10.698], [3.342, 8.028, 7.42], [1.396, 0.926, 5.066], [5.08, 5.308, 6.361], [0.706, 9.619, 11.951], [6.172, 9.652, 14.995], [7.493, 1.018, 7.457], [1.963, 2.583, 12.405], [3.87, 1.151, 11.302], [1.676, 6.366, 5.96], [5.321, 4.205, 13.12], [4.503, 8.077, 13.092], [9.916, 3.162, 9.441], [4.261, 6.503, 5.563], [3.383, 9.633, 9.463], [9.507, 5.045, 14.46], [0.707, 5.04, 6.31], [8.682, 8.937, 10.871], [0.707, 1.94, 7.338], [5.051, 6.698, 12.412], [5.08, 1.998, 7.406], [5.745, 8.972, 13.603], [8.876, 4.551, 22.445], [5.423, 9.826, 20.376], [7.503, 2.281, 18.779], [3.624, 1.964, 23.55], [7.124, 1.965, 23.552], [1.868, 4.665, 20.323], [5.373, 5.913, 23.925], [3.515, 1.53, 16.427], [3.049, 1.829, 18.512], [7.136, 8.525, 18.8], [9.007, 4.823, 20.31], [8.831, 8.537, 17.751], [0.12, 8.687, 22.169], [8.877, 3.109, 23.974], [3.624, 8.687, 22.166], [3.5, 9.406, 18.699], [7.058, 4.788, 18.484], [3.628, 5.965, 21.967], [0.07, 2.276, 18.996], [1.899, 2.919, 16.461], [7.118, 8.686, 22.167], [8.869, 9.799, 22.452], [7.122, 5.967, 21.967], [8.87, 0.665, 23.925], [2.5, 10.378, 16.442], [1.992, 8.786, 17.539], [5.372, 9.803, 22.455], [7.129, 3.436, 22.159], [1.873, 3.106, 23.968], [0.057, 0.405, 19.702], [3.655, 4.506, 18.396], [5.567, 3.469, 18.908], [5.362, 1.873, 20.044], [0.124, 5.967, 21.965], [5.377, 4.553, 22.444], [5.373, 0.668, 23.931], [0.121, 7.21, 23.555], [9.316, 7.32, 19.299], [3.623, 7.211, 23.555], [5.174, 0.506, 15.193], [8.868, 8.355, 23.979], [5.272, 2.836, 16.945], [8.91, 3.747, 18.6], [1.914, 7.116, 19.254], [0.266, 6.084, 19.844], [0.122, 1.964, 23.549], [1.872, 5.911, 23.921], [3.626, 3.435, 22.157], [1.872, 0.664, 23.922], [0.12, 0.716, 21.966], [8.335, 0.05, 17.796], [7.012, 0.378, 19.554], [7.119, 7.211, 23.556], [1.484, 7.532, 16.06], [1.798, 3.476, 18.343], [1.872, 9.798, 22.45], [5.239, 8.673, 17.991], [3.567, 5.958, 19.815], [5.267, 4.784, 20.405], [8.838, 10.188, 20.358], [8.713, 3.988, 16.658], [1.84, -0.127, 20.353], [3.63, 0.716, 21.968], [1.872, 8.354, 23.978], [3.81, 0.508, 19.87], [6.84, 1.156, 12.023], [7.12, 0.717, 21.968], [0.124, 3.436, 22.155], [5.369, 8.358, 23.984], [1.876, 4.55, 22.444], [8.873, 5.913, 23.923], [5.375, 3.111, 23.97], [3.127, 5.402, 15.41], [0.234, 4.814, 18.277], [3.768, 7.542, 16.964], [7.144, 1.518, 16.478], [8.81, 6.832, 16.596], [5.161, 1.87, 13.247], [5.631, 0.256, 17.954], [7.79, 4.32, 13.228], [8.66, 0.762, 13.223], [7.152, 6.48, 19.84], [7.03, 2.579, 14.363], [1.811, 3.87, 14.14], [5.118, 4.441, 15.436], [1.637, 6.537, 11.159], [3.588, 7.722, 14.354], [7.058, 5.39, 15.157], [0.198, 9.438, 18.224], [0.123, 0.073, 13.094], [6.148, 8.61, 16.209], [3.722, 2.712, 14.719]]}, "notes_on_the_results": {"known_limit": "Where our DFT code holds a lanthanide's 4f shell in the core, it uses pslibrary's PAW files with an added f projector. That projector was set by agreement with VASP, so a repeat in VASP isn't wholly independent. "}, "run_times": ["melt and quench of 2 cells with the learned potential PET-MAD, 64 runs (164 atoms): 3,601 to 6,739 s each on 4 vCPUs (AMD EPYC).", "r²SCAN relaxation in VASP, 128 runs (164 atoms): 1,107 to 6,938 s each on 16 vCPUs (AMD EPYC, Intel Xeon).", "HSE06 single point in VASP, 4 runs (164 atoms): 1,391 to 2,169 s each on 16 vCPUs (AMD EPYC, Intel Xeon)."]}